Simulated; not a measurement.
{"formula": "Au2In3Sn", "space_group": "R3m", "property": "orbital make-up of the electronic states", "method": {"name": "r²SCAN, with Löwdin's projections of the states", "program": "our DFT code", "known_error": "In our tests on 61 crystals, our DFT code and VASP agreed within 0.05 eV on a centre and 1 point on a share nine times in ten, but another choice of orbitals often changes a share by 10 to 60% of itself, and typically moves a centre by 0.1 eV, or by 0.3 for an early metal's d and 0.7 for a metal's p."}, "notes": ["Our DFT code projects the states on free atoms' orbitals, made orthogonal by Löwdin's method, and our own script averages over energy, so counts and shares are approximate.", "A shell's centre is the mean energy of the middle 80% of its filled states, over all its element's atoms, and its marks are the means around their 10% and 90% points. Its count includes its share of the bonds, so a formally empty shell has one too.", "Energies are from the Fermi level, and states are counted down to −12 eV, or −17 for In 5s, In 5p, Sn 5s and Sn 5p. A shell may have gaps between its marks, so its centre is a mean and needn't be a level. Weight in a distant band can pull a mark far out, and the centre too.", "Densities of states are of both spins, and are converged to about 5%, except beside narrow peaks and in dips. Those at the Fermi level are averaged over about 0.1 eV, so beside a steep edge they take in its tail.", "The rest of the states lies in shells that aren't named, such as most elements' outer s, or in no orbital, as between the atoms. Most metals' empty p shells aren't projected on, so their neighbours' counts and shares take in part of that weight.", "These states are calculated without spin–orbit coupling, which would split Au 5d, In 5p and Sn 5p.", "The remaining notes are on the crystal's structure and ground state.", "r²SCAN puts grey tin, the reference for Sn, about 0.1 eV per atom too far below white tin, the metal (against the real difference in Mehl et al., arXiv:2010.07168). So a metal's formation energy can be about 0.1 eV too high for each Sn atom, as our fit to measured intermetallics also finds, with a wide scatter. That changes its energy above the hull only where elemental Sn is a competing phase."], "structure": {"cell": {"a": 4.669, "c": 22.994}, "sites": [["Au", "3a", 0, 0, 0], ["Au", "3a", 0, 0, 0.5006], ["In", "3a", 0, 0, 0.1233], ["In", "3a", 0, 0, 0.3757], ["In", "3a", 0, 0, 0.6271], ["Sn", "3a", 0, 0, 0.8757]], "relaxed_in": "r²SCAN", "starting_structure": "a calculated one, made by putting other elements into a structure from the Materials Project or the Crystallography Open Database and relaxing it with the learned potential PET-OMat"}, "values": {"filled_shells": {"Au 5d": {"electrons_per_atom": 9.5, "centre_eV": -5.4, "lower_mark_eV": -6.4, "upper_mark_eV": -4.3}, "In 5s": {"electrons_per_atom": 1.3, "centre_eV": -5.51, "lower_mark_eV": -8.8, "upper_mark_eV": -1.2}, "In 5p": {"electrons_per_atom": 2.0, "centre_eV": -3.76, "lower_mark_eV": -8.2, "upper_mark_eV": -0.7}, "Sn 5s": {"electrons_per_atom": 1.5, "centre_eV": -7.17, "lower_mark_eV": -9.9, "upper_mark_eV": -1.8}, "Sn 5p": {"electrons_per_atom": 2.5, "centre_eV": -3.52, "lower_mark_eV": -7.2, "upper_mark_eV": -0.7}}, "states_at_the_fermi_level_per_eV_per_atom": 0.34, "mean_states_per_eV_per_atom_in_ranges_from_the_fermi_level": {"−1.5 to 0 eV": 0.35, "−0.3 to 0 eV": 0.32, "0 to 0.3 eV": 0.34, "0 to 1.5 eV": 0.33}, "shares_at_the_fermi_level_percent": {"In 5p": 46, "Sn 5p": 19, "In 5s": 15, "Au 5d": 7, "Sn 5s": 4, "the rest": 9}, "states_at_the_fermi_level_per_eV_per_atom_of_its_element": {"Au 5d": 0.077, "In 5s": 0.1, "In 5p": 0.31, "Sn 5s": 0.085, "Sn 5p": 0.4}}, "ground_state": {"method": "r²SCAN", "program": "our DFT code", "energy_above_hull_meV_per_atom": 6, "magnetic_order": "none"}, "notes_on_the_results": {"notes": ["Within 1.5 eV of the Fermi level the density of states, per eV and atom and averaged over about 0.1 eV, is highest (0.42) at the upper end of that range. Within 1.5 eV of the Fermi level it is lowest (0.28) at +0.85 eV."]}, "run_times": {"this_property": ["Our DFT code, r²SCAN single point with density of states (6 atoms, 9×9×9 k-mesh, 17×17×17 k-mesh for the density of states): 41 s on 16 vCPUs (AMD EPYC)."]}}